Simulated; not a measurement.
{"formula": "Pd7Cu2Au3", "space_group": "Fmmm", "property": "plasma frequency and Fermi velocity", "method": {"name": "r²SCAN", "program": "The DFT code and BoltzTraP2 26.3.1", "known_error": "In our tests on 28 metals, its plasma frequencies missed the measured ones by 13% in the median and were mostly too high, most of all in the magnets Fe and FeSn, at 1.7 and 2.6 times the measured."}, "notes": ["BoltzTraP2 interpolated the bands from 11197 irreducible k-points. The sums over the Fermi surface are at 300 K, without spin–orbit coupling. The plasma frequency is Drude's, unscreened. All electrons are taken to have one mean free path λ, which isn't calculated. Correlations that make electrons heavier are left out."], "structure": {"cell": {"a": 5.494, "b": 7.981, "c": 16.474}, "sites": [["Pd", "4a", 0, 0, 0], ["Pd", "8f", 0.25, 0.25, 0.25], ["Pd", "16j", 0.25, 0.25, 0.0852], ["Cu", "8i", 0, 0, 0.3338], ["Au", "4b", 0, 0, 0.5], ["Au", "8i", 0, 0, 0.1695]], "relaxed_in": "r²SCAN", "starting_structure": "a calculated one from the Alexandria database"}, "values": {"plasma_frequency_eV": 4.84, "rms_fermi_velocity_1e5_m_per_s": 4.73, "resistivity_times_mean_free_path_1e-16_ohm_m2": 11.7, "lowest_plasma_frequency_eV": 4.43, "highest_plasma_frequency_eV": 5.1, "resistivity_times_mean_free_path_along_best_axis_1e-16_ohm_m2": 9.76, "resistivity_times_mean_free_path_along_worst_axis_1e-16_ohm_m2": 14.9}, "ground_state": {"method": "r²SCAN", "program": "dft", "energy_above_hull_meV_per_atom": 11, "magnetic_order": "none"}, "notes_on_the_results": {"notes": ["The plasma frequency is 5.10 eV along a, 4.95 along c and 4.43 along b, with a root mean square of 4.84. On their own k-mesh, these sums have 0.60 states per eV and atom at the Fermi level.", "The resistivity times λ is 9.76 × 10⁻¹⁶ Ω m² along a, 11.4 along c and 14.9 along b, with a harmonic mean of 11.7."]}, "run_times": {"this_property": ["r²SCAN single point with band energies, 32 runs (12 atoms, 256 k-points): from 9 s (bands at 77 k-points) to 55 s (bands at 700 k-points) on 16 vCPUs, summing to 17 min.", "BoltzTraP2, band interpolation and Boltzmann transport, 4 runs (12 atoms, 12 bands): from 11 s (77 irreducible k-points) to 28 s (1,407 irreducible k-points) on 4 vCPUs (AMD EPYC), summing to 65 s.", "BoltzTraP2, band interpolation and Boltzmann transport, 2 runs (12 atoms, 12 bands): 65 s (3,982 irreducible k-points) and 7.0 min (11,197 irreducible k-points) on 32 vCPUs (Intel Xeon).", "Together these used 8.8 vCPU-hours."]}}